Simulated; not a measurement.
{"material": "amorphous Zn₀.₉Y₀.₁O₀.₆₄N₀.₂₇ on GaN", "family": "amorphous insulators on GaN and silicon carbide", "design": {"channel": "GaN", "host": "Zn", "guest": "Y", "share": 0.1, "nitrogen": 0.3}, "what": "one cell of amorphous Zn₀.₉Y₀.₁O₀.₆₄N₀.₂₇", "formula": "Y7Zn63N19O45", "method": "Quenched from the melt with the learned potential PET-MAD, which also gave the vibrations, and relaxed with its cell in r²SCAN (our DFT code). The gap with vibrations is from one snapshot, so its difference from the gap at rest is noisy. A gap is at Γ. It passes over one filled level for every 20 anions, and up to as many empty ones that are spread over fewer than ten atoms. The optical permittivity is from r²SCAN in VASP.", "check_against_measurements": {"summary": "Barriers for holes were compared with 18 photoemission values from three groups, mostly of simple oxides on GaN. A change of insulator within one group's values was 0.63 eV off, against 1.03 eV for predicting no change, but among the metal oxides alone it was hardly better than predicting no change. Barriers for electrons failed the same check (1.6 eV off, no better than no change), and oxynitrides, the interface's own dipole and the other properties are unchecked.", "properties": {"barrier for holes": {"bar": "missed, with an error in a change of 0.63 eV, where 0.5 was allowed and predicting no change gives 1.03", "least_change_taken_as_resolved": "0.65 eV"}}, "failed": {"barrier for electrons": "an error in a change of 1.63 eV, against a bar of 0.50 and 1.60 for predicting no change"}}, "known_limit": "Against 12 measured cases on GaN and SiC, ten of this method's conduction edges were within about 0.8 eV, as often high as low. MgO's was about 3 eV too low, and that of an oxide of Al and Ti 1.5 eV too high. So a change in the barrier for electrons between insulators was no better than predicting none.", "caveats": ["By our own rule, a cell is partly crystallised if its cations' strongest Bragg peak is over half a perfect crystal's. Glassy ones have 0.15 to 0.4 of it, and some lie between.", "The hybrid's gaps of these glasses can miss those of real films by about 2 eV either way. Silica's is 9.9 eV against a measured 8.9 (Afanas'ev and Stesmans, 2000), and MgO's barriers on GaN are 2.3 eV for holes and 0.1 for electrons, against a measured 1.2 and 2.8 (Supardan and colleagues, 2019)."], "quench_ps": 15.3, "partly_crystallised": false, "density_g_cm3": 5.291, "optical_permittivity_zz": 5.244, "gap_ev": {"r2scan": 1.083, "hse06": 2.029, "dielectric_dependent_pbe0": 2.27, "dielectric_dependent_pbe0_with_vibrations": 2.142}, "cations": {"Y": {"anions_around": 6.143, "median_bond_angstrom": 2.313}, "Zn": {"anions_around": 3.492, "median_bond_angstrom": 1.964}}, "largest_force_left_ev_angstrom": 0.042, "structure_from_learned_potential": {"lattice_angstrom": [[12.168, 0.0, 0.0], [0.0, 12.168, 0.0], [0.0, 0.0, 12.168]], "sites_fractional": [["Zn", 0.7548, 0.662, 0.6163], ["O", 0.6902, 0.2581, 0.6061], ["Zn", 0.0114, 0.5034, 0.3784], ["Zn", 0.2073, 0.6187, 0.0467], ["Zn", 0.3903, 0.1364, 0.4586], ["Zn", 0.5758, 0.7961, 0.7743], ["O", 0.26, 0.1616, 0.2256], ["N", 0.6882, 0.5396, 0.6964], ["Zn", 0.2003, 0.2831, 0.1216], ["N", 0.4199, 0.8502, 0.5635], ["Zn", 0.9475, 0.7402, 0.4526], ["O", 0.8811, 0.6665, 0.858], ["Zn", 0.5331, 0.5278, 0.4001], ["Zn", 0.7207, 0.6117, 0.8304], ["Y", 0.2775, 0.1938, 0.6796], ["O", 0.3629, 0.3345, 0.1066], ["Zn", 0.3182, 0.9648, 0.594], ["Zn", 0.7757, 0.3645, 0.366], ["Zn", 0.8274, 0.1437, 0.1803], ["O", 0.8589, 0.1671, 0.0272], ["Zn", 0.2526, 0.8708, 0.0952], ["Zn", 0.7461, 0.3968, 0.7362], ["O", 0.9047, 0.1011, 0.5798], ["O", 0.0713, 0.5327, 0.7554], ["Zn", 0.2263, 0.2741, 0.3359], ["Zn", 0.9007, 0.4875, 0.558], ["N", 0.8663, 0.5151, 0.1176], ["Zn", 0.6282, 0.7083, 0.0573], ["Zn", 0.3853, 0.4765, 0.0434], ["N", 0.9042, 0.6412, 0.5748], ["Zn", 0.7603, 0.9006, 0.1076], ["O", 0.0665, 0.5618, 0.0273], ["O", 0.5019, 0.1482, 0.3489], ["N", 0.8722, 0.8864, 0.4411], ["N", 0.1346, 0.9139, 0.1899], ["Zn", 0.9116, 0.5838, 0.9851], ["O", 0.6753, 0.7428, 0.9059], ["Zn", 0.0844, 0.2151, 0.8859], ["O", 0.1112, 0.7866, 0.4659], ["O", 0.3006, 0.0065, 0.3934], ["N", 0.2082, 0.7693, 0.7133], ["Zn", 0.7706, 0.3969, 0.141], ["O", 0.1108, 0.2504, 0.7209], ["O", 0.4686, 0.6571, 0.7478], ["O", 0.2586, 0.2374, 0.489], ["O", 0.5172, 0.9117, 0.3144], ["O", 0.6815, 0.8044, 0.6509], ["O", 0.8413, 0.2878, 0.2376], ["Zn", 0.4828, 0.9046, 0.0034], ["Zn", 0.1583, 0.0864, 0.4661], ["Zn", 0.394, 0.6816, 0.2263], ["N", 0.534, 0.6273, 0.2887], ["N", 0.4531, 0.8633, 0.8508], ["Zn", 0.8771, 0.0526, 0.9253], ["Zn", 0.0284, 0.9029, 0.0785], ["Zn", 0.7927, 0.872, 0.3105], ["Zn", 0.1883, 0.6134, 0.697], ["Y", 0.3977, 0.205, 0.9838], ["Y", 0.3098, 0.4285, 0.5178], ["Zn", 0.9676, 0.6725, 0.7179], ["O", 0.622, 0.3807, 0.3711], ["Zn", 0.841, 0.6435, 0.214], ["N", 0.7238, 0.3519, 0.8884], ["Zn", 0.362, 0.4249, 0.8188], ["O", 0.4941, 0.4647, 0.5368], ["N", 0.7404, 0.0257, 0.241], ["O", 0.9708, 0.8482, 0.6964], ["Y", 0.818, 0.9381, 0.6162], ["Y", 0.3943, 0.0372, 0.235], ["O", 0.8006, 0.9567, 0.8128], ["O", 0.0017, 0.0884, 0.8302], ["O", 0.6574, 0.013, 0.5292], ["Zn", 0.5712, 0.5363, 0.1679], ["Zn", 0.629, 0.0723, 0.1371], ["O", 0.6162, 0.3839, 0.1381], ["Zn", 0.3602, 0.7376, 0.6555], ["Zn", 0.1214, 0.8628, 0.6119], ["N", 0.1125, 0.3643, 0.2299], ["O", 0.324, 0.1079, 0.8346], ["O", 0.8917, 0.9047, 0.0121], ["O", 0.2027, 0.197, 0.9904], ["O", 0.6377, 0.964, 0.0191], ["O", 0.1677, 0.5144, 0.4129], ["Zn", 0.2169, 0.6642, 0.4513], ["Zn", 0.151, 0.8386, 0.325], ["O", 0.2679, 0.7542, 0.9957], ["Zn", 0.5663, 0.8899, 0.5669], ["O", 0.952, 0.6377, 0.324], ["Zn", 0.2288, 0.0418, 0.944], ["Zn", 0.8233, 0.8152, 0.8875], ["N", 0.5756, 0.1075, 0.7936], ["Zn", 0.6278, 0.034, 0.3684], ["Zn", 0.1311, 0.0628, 0.2438], ["Zn", 0.0133, 0.4572, 0.1472], ["Zn", 0.6633, 0.0078, 0.8692], ["Zn", 0.9927, 0.2786, 0.325], ["O", 0.4796, 0.3351, 0.8918], ["O", 0.3596, 0.3861, 0.3428], ["Zn", 0.5871, 0.778, 0.2614], ["Y", 0.4204, 0.6803, 0.921], ["Zn", 0.0228, 0.3803, 0.7402], ["Zn", 0.6084, 0.4327, 0.9615], ["Zn", 0.4465, 0.0109, 0.7969], ["Zn", 0.8624, 0.3064, 0.9456], ["Zn", 0.0384, 0.1128, 0.6681], ["O", 0.0106, 0.356, 0.9096], ["N", 0.1702, 0.0245, 0.6134], ["Zn", 0.3901, 0.8568, 0.4092], ["Zn", 0.2148, 0.809, 0.8578], ["Zn", 0.0295, 0.9331, 0.8105], ["O", 0.2951, 0.7542, 0.3311], ["Zn", 0.5936, 0.1247, 0.634], ["O", 0.8861, 0.3689, 0.6681], ["O", 0.1258, 0.9219, 0.9377], ["O", 0.3508, 0.9942, 0.057], ["O", 0.2947, 0.5993, 0.5774], ["N", 0.9135, 0.3769, 0.4393], ["Zn", 0.6202, 0.2436, 0.8454], ["O", 0.4803, 0.7759, 0.1029], ["O", 0.4269, 0.1056, 0.6084], ["N", 0.5377, 0.5641, 0.0126], ["Y", 0.4924, 0.3017, 0.2444], ["O", 0.3016, 0.5696, 0.1626], ["O", 0.5015, 0.1538, 0.1253], ["Zn", 0.601, 0.3482, 0.5262], ["Zn", 0.1321, 0.4802, 0.9016], ["Zn", 0.8562, 0.2522, 0.5605], ["O", 0.3339, 0.3628, 0.6824], ["N", 0.0439, 0.127, 0.3576], ["Zn", 0.5357, 0.5465, 0.6665], ["Zn", 0.2345, 0.4757, 0.268], ["N", 0.7368, 0.7649, 0.1922], ["N", 0.2907, 0.5257, 0.9142], ["Zn", 0.9443, 0.0232, 0.4174]]}, "structure_after_r2scan": {"lattice_angstrom": [[12.006, -0.058, -0.091], [-0.058, 12.162, 0.038], [-0.091, 0.038, 12.31]], "sites_fractional": [["Zn", 0.752, 0.6596, 0.6217], ["O", 0.6882, 0.2584, 0.6038], ["Zn", 0.0087, 0.505, 0.3785], ["Zn", 0.2071, 0.6196, 0.0433], ["Zn", 0.3912, 0.1358, 0.457], ["Zn", 0.5745, 0.7983, 0.773], ["O", 0.261, 0.1625, 0.2266], ["N", 0.6855, 0.5378, 0.7034], ["Zn", 0.1974, 0.2811, 0.1218], ["N", 0.4182, 0.8494, 0.5611], ["Zn", 0.9441, 0.7395, 0.4559], ["O", 0.8816, 0.668, 0.8595], ["Zn", 0.5329, 0.5292, 0.3976], ["Zn", 0.7139, 0.6098, 0.8371], ["Y", 0.2809, 0.194, 0.6785], ["O", 0.3619, 0.3353, 0.1069], ["Zn", 0.3193, 0.9653, 0.5944], ["Zn", 0.7765, 0.3645, 0.3643], ["Zn", 0.8344, 0.1426, 0.182], ["O", 0.8683, 0.1643, 0.0296], ["Zn", 0.2571, 0.8675, 0.0944], ["Zn", 0.7486, 0.3962, 0.7402], ["O", 0.9038, 0.1008, 0.5785], ["O", 0.0687, 0.5335, 0.7569], ["Zn", 0.2278, 0.2742, 0.3354], ["Zn", 0.9003, 0.486, 0.5556], ["N", 0.8659, 0.5183, 0.1187], ["Zn", 0.6289, 0.709, 0.0602], ["Zn", 0.3849, 0.4778, 0.0451], ["N", 0.9017, 0.6393, 0.5759], ["Zn", 0.7619, 0.9032, 0.1076], ["O", 0.0663, 0.5576, 0.0269], ["O", 0.5033, 0.1487, 0.3491], ["N", 0.8686, 0.8853, 0.4432], ["N", 0.1387, 0.9111, 0.1886], ["Zn", 0.9106, 0.5856, 0.986], ["O", 0.6731, 0.7422, 0.9093], ["Zn", 0.0884, 0.2154, 0.8812], ["O", 0.1109, 0.7869, 0.4652], ["O", 0.2988, 0.0074, 0.3912], ["N", 0.208, 0.7682, 0.7133], ["Zn", 0.7713, 0.3962, 0.1396], ["O", 0.1131, 0.2515, 0.7199], ["O", 0.4699, 0.6586, 0.7483], ["O", 0.2588, 0.238, 0.488], ["O", 0.5167, 0.9126, 0.3158], ["O", 0.68, 0.804, 0.6518], ["O", 0.8408, 0.2878, 0.2375], ["Zn", 0.483, 0.9061, 0.0039], ["Zn", 0.1572, 0.0867, 0.4662], ["Zn", 0.3919, 0.6831, 0.2255], ["N", 0.535, 0.6285, 0.2868], ["N", 0.4538, 0.865, 0.852], ["Zn", 0.88, 0.0522, 0.9254], ["Zn", 0.031, 0.902, 0.0775], ["Zn", 0.7926, 0.8701, 0.3099], ["Zn", 0.1887, 0.6116, 0.6981], ["Y", 0.3958, 0.2056, 0.9881], ["Y", 0.3096, 0.4294, 0.5167], ["Zn", 0.9656, 0.6708, 0.7196], ["O", 0.6217, 0.3835, 0.3715], ["Zn", 0.8403, 0.6456, 0.2135], ["N", 0.7248, 0.3521, 0.8918], ["Zn", 0.3626, 0.4232, 0.8185], ["O", 0.4949, 0.4685, 0.5342], ["N", 0.7425, 0.0253, 0.2414], ["O", 0.9703, 0.8464, 0.694], ["Y", 0.8179, 0.9373, 0.6166], ["Y", 0.3946, 0.0376, 0.2352], ["O", 0.8029, 0.9548, 0.8136], ["O", 0.0028, 0.0878, 0.8279], ["O", 0.6586, 0.0139, 0.5276], ["Zn", 0.5735, 0.5375, 0.1686], ["Zn", 0.6318, 0.0756, 0.1367], ["O", 0.6147, 0.3836, 0.139], ["Zn", 0.36, 0.7381, 0.6549], ["Zn", 0.12, 0.8621, 0.6112], ["N", 0.1132, 0.3624, 0.2293], ["O", 0.3229, 0.1112, 0.8361], ["O", 0.8922, 0.9041, 0.0127], ["O", 0.2013, 0.1953, 0.9921], ["O", 0.6395, 0.9689, 0.0192], ["O", 0.1678, 0.5148, 0.4114], ["Zn", 0.216, 0.6647, 0.4527], ["Zn", 0.147, 0.8354, 0.3235], ["O", 0.2688, 0.7541, 0.9925], ["Zn", 0.5667, 0.8901, 0.5629], ["O", 0.9517, 0.641, 0.3253], ["Zn", 0.2272, 0.0417, 0.9442], ["Zn", 0.8222, 0.8144, 0.8891], ["N", 0.5775, 0.1069, 0.7899], ["Zn", 0.6307, 0.0357, 0.3682], ["Zn", 0.1322, 0.059, 0.2464], ["Zn", 0.0132, 0.4577, 0.1495], ["Zn", 0.6632, 0.0052, 0.868], ["Zn", 0.9945, 0.279, 0.3258], ["O", 0.4799, 0.332, 0.893], ["O", 0.3605, 0.3881, 0.3433], ["Zn", 0.5853, 0.781, 0.2603], ["Y", 0.4216, 0.6791, 0.9189], ["Zn", 0.0233, 0.3804, 0.739], ["Zn", 0.6072, 0.431, 0.9645], ["Zn", 0.4441, 0.0128, 0.7988], ["Zn", 0.8649, 0.3037, 0.9488], ["Zn", 0.0392, 0.1132, 0.6673], ["O", 0.0127, 0.3543, 0.9062], ["N", 0.1699, 0.0249, 0.6126], ["Zn", 0.3863, 0.8579, 0.4085], ["Zn", 0.2166, 0.8113, 0.8554], ["Zn", 0.0272, 0.9323, 0.8078], ["O", 0.2929, 0.752, 0.3301], ["Zn", 0.5957, 0.1234, 0.6328], ["O", 0.885, 0.3683, 0.6661], ["O", 0.1249, 0.9202, 0.9352], ["O", 0.3515, 0.9961, 0.0571], ["O", 0.2928, 0.5985, 0.5787], ["N", 0.9163, 0.3749, 0.4396], ["Zn", 0.6195, 0.2429, 0.8447], ["O", 0.4794, 0.7782, 0.1045], ["O", 0.427, 0.1053, 0.606], ["N", 0.5389, 0.5648, 0.0147], ["Y", 0.492, 0.3023, 0.2457], ["O", 0.2998, 0.569, 0.1609], ["O", 0.502, 0.1552, 0.1281], ["Zn", 0.6006, 0.3515, 0.5254], ["Zn", 0.1313, 0.4781, 0.9022], ["Zn", 0.8546, 0.2511, 0.5606], ["O", 0.3373, 0.364, 0.6809], ["N", 0.0418, 0.125, 0.3553], ["Zn", 0.5317, 0.5464, 0.6663], ["Zn", 0.2339, 0.4773, 0.2684], ["N", 0.7356, 0.7669, 0.1902], ["N", 0.2915, 0.5241, 0.9127], ["Zn", 0.9406, 0.0228, 0.4174]]}, "run_times": ["r²SCAN and HSE06 on the channel's crystal in our DFT code (4 atoms): 11 s on 16 vCPUs (Intel Xeon).", "melt, quench and vibrations of the glass with PET-MAD, 6 runs (134 atoms): 2,686 to 6,058 s each on 4 vCPUs (AMD EPYC).", "r²SCAN relaxation of the glass in our DFT code, 6 runs (134 atoms): 223 to 582 s each on 16 vCPUs (Intel Xeon).", "levels of the glass in our DFT code, once with HSE06 and twice with dielectric-dependent PBE0, 6 runs (134 atoms): 601 to 1,921 s each on 16 vCPUs (AMD EPYC, Intel Xeon).", "melt and quench of the insulator on the channel with PET-MAD, 10 runs (327 atoms): 1,466 to 2,146 s each on 16 vCPUs (AMD EPYC).", "r²SCAN relaxation of the stack in our DFT code, 10 runs (417 atoms): 477 to 1,390 s each on 16 vCPUs (AMD EPYC, Intel Xeon)."]}